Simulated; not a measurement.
{"material": "rock-salt MgO with 4 Be for Mg in 16 formula units, with its cations in a quasi-random order, as a (111) film clamped to the lattice of TiN", "wanted": "its permittivity, soft modes and gap, as a capacitor's dielectric", "series": ["rock-salt MgO with n times 1 Be for Mg, with its cations in a quasi-random order, as a (111) film clamped to the lattice of TiN: the share changes", "rock-salt MgO with 4 Be for Mg in 16 formula units, with its cations in a quasi-random order, as a (hkl) film clamped to the lattice of TiN: the film's plane changes", "rock-salt MgO with 4 Be for Mg in 16 formula units, with its cations in a quasi-random order, as a (111) film clamped to the lattice of an electrode: the electrode changes"], "method": "Plane-wave PAW DFT in VASP 6.6.1 (a patched build, r10), at 0 K and without spin, in a neutral periodic cell, Mg₁₂Be₄O₁₆. It has a cutoff of 600 eV, mostly the GW potentials, a correction for Pulay stress, and 16 k-points, moved a quarter of a step off Γ. Its cations' order is the one in that cell whose pair correlations are nearest to a random alloy's. The learned potential PET-MAD searched for distortions from 33 shaken starts, and PBEsol relaxed its lowest 2 minima and went on from the lowest. As each Be can leave its site in many ways, the stress-free cell at first had three searches, of which a later one replaced the first only if PBEsol put it 3 meV per formula unit lower. As the cell repeats, its added Be atoms form endless rows of sites under 4 Å apart. Each functional relaxed the atoms and the lattice itself, and went on downhill wherever a vibration at Γ was unstable, alone or with a strain, whose stiffness was taken from the learned potential. So only distortions with this cell's period were tried. PBEsol then relaxed the cell again from the lowest minimum of at least eight more searches, each four times as long as the first and from another seed. None ended in another form of this phase that was clearly lower. Lower forms may remain. The film is a bulk cell with no surfaces, which can stretch and shear out of its plane. Its strain is counted from the stress-free cell's lattice in the same functional, with the shear that its dopants' order gives it, and is positive in tension. The electrode gives only its lattice, which is relaxed in that functional without spin. The misfit is between the two crystals' lattices, each averaged to its ideal phase's symmetry. Force constants are by central differences: along all 93 directions in PBEsol, and along the soft and polar ones (19 in r²SCAN+rVV10 and 10 in the LDA) in the others, with PBEsol's between the rest. Optical permittivities and Born charges are by perturbation theory, which VASP doesn't have for meta-GGAs. So each permittivity that is labelled r²SCAN+rVV10 has that functional's structure and forces, but PBEsol's optical part and Born charges on that structure. For fields of 1 MV/cm, the atoms are relaxed at fixed strain under the field's forces on their zero-field Born charges, with the symmetry that the field leaves. Gaps are on a finer mesh through Γ. A hybrid's is for the r²SCAN+rVV10 structure, as PBEsol's gap there plus the hybrid's change from it on a coarse mesh. The dielectric-dependent hybrid is PBE0 with its share of exact exchange set to 1 over PBEsol's mean optical permittivity there.", "definitions": "Permittivities are relative and at fixed strain, for one domain with classical ions at 0 K, and have no part from moving walls, hopping defects or carriers. a, b and c are the conventional axes of the ideal rock-salt structure, as this cell deforms them. Where it shears them, values along a, b and c are along the three perpendicular directions that lie nearest to them. A mean is a third of the trace. A numerical range is for every force constant being 0.1 eV/Å² stiffer or softer, and a permittivity is given as over a value where a direction that carries a dipole is too flat to resolve. The permittivity between two fields is the change in electric displacement over the change in field, each applied to the relaxed cell. An axis's soft mode is the lowest transverse vibration that gives at least a tenth of the ions' permittivity along it, or else the one that gives most. Where several give about a tenth, a slight change in the forces can change which that is. Even with no strain, a film's plane can split equal vibrations, and so their share. A negative frequency is an imaginary one. A polar distortion is one that allows a polarisation which the ions on their ideal sites wouldn't, and may be only a dopant's off-centring. Shifts are from the nearest ideal sites, less the anions' mean shift. Their polarisation has no part from the electrons, and includes that of the atoms that move around a dopant or vacancy, which isn't ferroelectricity. Space groups hold within 0.012 Å, and coordinations are Hoppe's effective ones. A cell's framework is the bonds of the cations on Mg's sites, up to 1.3 times each one's mean length. The cell counts as its phase while it keeps most of the ideal framework's bonds, gains few others, and keeps roughly its shape, so it may be tilted, distorted, or rebuilt around a dopant.", "known_errors": ["Against measurements, where the first method is judged by marks that were set beforehand. In these checks alone, a cell with any polar distortion counts as having a 1/ε of 0, since none of the measured crystals is ferroelectric.", "1/ε of rock-salt oxides at room temperature, in r²SCAN+rVV10, PBEsol and the LDA: 4 values are off by a mean 20%, 32% and 29%, or with signs −18%, −32% and −27% (mark 20%). That passes.", "1/ε between undoped oxides or their axes, in r²SCAN+rVV10, PBEsol and the LDA: 20 changes are off by 23%, 24% and 26% of their mean size (mark 50%); the sign is right in 20, 20 and 20 of 20 (mark 80%). That passes. Scored again afterwards, with each polar cell's own permittivity: 20 changes are off by 24%, 26% and 26% of their mean size; the sign is right in 20, 19 and 20 of 20.", "1/ε with doping or alloying, in rutile, perovskites and MgO, where Al in rutile has only a sign, in r²SCAN+rVV10, PBEsol and the LDA: 7 changes are off by 132%, 122% and 136% of their mean size (mark 50%); the sign is right in 8, 5 and 7 of 10 (mark 80%). That misses. Scored again afterwards, with each polar cell's own permittivity: 7 changes are off by 62%, 72% and 63% of their mean size; the sign is right in 8, 6 and 7 of 10.", "Anatase's soft mode under strain, with no measurement on strained rutile, in r²SCAN+rVV10, PBEsol and the LDA: 3 changes are off by 113%, 121% and 62% of their mean size (mark 50%); the sign is right in 3, 3 and 3 of 3 (mark 100%). That misses.", "The permittivity in a field has no check against measurements for such oxides.", "Undoped oxides' soft modes at room temperature, in r²SCAN+rVV10, PBEsol and the LDA: 11 values are off by a mean 17%, 27% and 15%, or with signs −14%, −27% and −9% (mark 15%). That misses.", "Lattice constants from rutile to RuO₂, IrO₂ and SnO₂, in r²SCAN+rVV10, PBEsol and the LDA: 6 changes are off by 10%, 17% and 16% of their mean size (mark 20%); the sign is right in 6, 6 and 6 of 6 (mark 100%). That passes.", "Undoped oxides' lattice constants at room temperature, in r²SCAN+rVV10, PBEsol and the LDA: 12 values are off by a mean 0.2%, 0.3% and 1.2%, or with signs −0.2%, −0.3% and −1.2% (mark 0.5%). That passes.", "Undoped oxides' optical permittivity, which for the first method is PBEsol's on its structure, in r²SCAN+rVV10, PBEsol and the LDA: 7 values are off by a mean 15%, 16% and 15%, or with signs 15%, 16% and 15% (mark 10%). That misses.", "Undoped oxides' gaps, mostly optical ones, in HSE06, the dielectric-dependent hybrid, r²SCAN+rVV10, PBEsol and the LDA: 18 values are off by a mean 8%, 6%, 29%, 42% and 40%, or with signs −2.6%, 3.0%, −29%, −42% and −40% (mark 10%); 11 changes are off by 38%, 20%, 38%, 48% and 43% of their mean size (mark 50%); the sign is right in 10, 11, 10, 9 and 10 of 11 (mark 80%). That passes.", "Measured films of about Mg₁₃Be₃O₁₆ have a permittivity of 18 (Lee and others), nearly twice MgO's, which this method misses: r²SCAN+rVV10 gives about 9.6, against MgO's 9.5.", "A finer k-mesh moved a soft mode's force constant by up to 0.1 eV/Å² in rutile, anatase and SrTiO₃, which is about 3% of a permittivity of 100, and 30% of one of 1,000. Equivalent axes can differ by as much. Four cases were repeated whole on finer meshes, which moved their gaps by under 1%.", "In the first 63 repeats in Quantum ESPRESSO, with other potentials, PBEsol's 1/ε differed by a median 3%. Soft crystals differed more: KTaO₃'s permittivity was about 330 here and 2,500 there, and BaO's 109 and 75.", "A doped cell is one arrangement, and not an average over them. So the arrangement, and the cell's shape, can decide the sign of a change, and of a trend with the share.", "The learned potential slightly favours polar forms. Of the first 135 cells that were searched again from another seed, two ended lower, by 1 and 4 meV per formula unit. "], "doubts": ["Some of these results are doubtful; see the notes after them."], "static_permittivity_normal_to_the_film": {"r²SCAN+rVV10": 9.51, "PBEsol": 9.75, "LDA": 9.37}, "static_permittivity_along_a_b_c": {"r²SCAN+rVV10": [10.1, 9.65, 10.3], "PBEsol": [10.4, 9.97, 10.7], "LDA": [10.1, 9.69, 10.2]}, "mean_static_permittivity": {"r²SCAN+rVV10": 10.0, "PBEsol": 10.4, "LDA": 10.0}, "principal_static_permittivities": {"r²SCAN+rVV10": [9.15, 9.66, 11.3], "PBEsol": [9.35, 9.79, 12.0], "LDA": [9.02, 9.34, 11.6]}, "optical_permittivity_along_a_b_c": {"PBEsol on the r²SCAN+rVV10 structure": [3.19, 3.18, 3.18], "PBEsol": [3.2, 3.19, 3.19], "LDA": [3.16, 3.15, 3.14]}, "normal to the film": {"static_permittivity's_numerical_range": {"r²SCAN+rVV10": [9.44, 9.58], "PBEsol": [9.68, 9.82], "LDA": [9.3, 9.43]}, "permittivity_between_fields_of_±1_MV_per_cm": {"r²SCAN+rVV10": 9.51, "PBEsol": 9.75, "LDA": 9.36}, "polarisation_gained_in_each_field_uC_per_cm2": {"r²SCAN+rVV10": [0.75, 0.75], "PBEsol": [0.77, 0.77], "LDA": [0.74, 0.74]}, "energy_stored_in_each_field_J_per_cm3": {"r²SCAN+rVV10": [0.38, 0.38], "PBEsol": [0.39, 0.39], "LDA": [0.37, 0.37]}}, "soft_mode_along_a_b_c_per_cm": {"r²SCAN+rVV10": [378, 392, 437], "PBEsol": [379, 379, 416], "LDA": [379, 379, 387]}, "its_share_of_the_ions'_permittivity": {"r²SCAN+rVV10": [0.07, 0.06, 0.1], "PBEsol": [0.06, 0.11, 0.11], "LDA": [0.07, 0.13, 0.06]}, "the_cell's_lowest_and_highest_optical_vibration_per_cm": {"PBEsol": [166, 946]}, "gap_eV": {"r²SCAN+rVV10": 5.28, "PBEsol": 4.43, "LDA": 4.7, "HSE06": 6.25, "dielectric-dependent hybrid": 7.64}, "dielectric-dependent_hybrid's_share_of_exact_exchange": 0.314, "space_group": {"r²SCAN+rVV10": "P1, whose arrangement is itself polar", "PBEsol": "P1, whose arrangement is itself polar", "LDA": "P1, whose arrangement is itself polar"}, "a_b_c_A": {"r²SCAN+rVV10": [4.193, 4.181, 4.215], "PBEsol": [4.187, 4.179, 4.212], "LDA": [4.147, 4.142, 4.17]}, "angles_deg": {"r²SCAN+rVV10": [92.4, 92.2, 89.3], "PBEsol": [91.8, 91.6, 88.9], "LDA": [92.0, 91.8, 89.2]}, "volume_per_formula_unit_A3": {"r²SCAN+rVV10": 18.44, "PBEsol": 18.41, "LDA": 17.89}, "mean_polar_shift_of_Mg_along_a_b_c_A": {"r²SCAN+rVV10": [-0.055, -0.048, 0.076], "PBEsol": [-0.053, -0.048, 0.075], "LDA": [-0.052, -0.046, 0.071]}, "polarisation_of_the_ions'_shifts_by_formal_charges_uC_per_cm2": {"r²SCAN+rVV10": 53.7, "PBEsol": 51.6, "LDA": 51.7}, "as_a_film": {"normal_along_a_b_c": [0.57, 0.58, 0.58], "electrode's_a_A": {"r²SCAN+rVV10": [4.224], "PBEsol": [4.204], "LDA": [4.174]}, "strain_of_a_that_sets_the_plane_percent": {"r²SCAN+rVV10": [1.64], "PBEsol": [0.69], "LDA": [1.23]}, "mean_stress_in_the_plane_GPa": {"r²SCAN+rVV10": 5.3, "PBEsol": 2.1, "LDA": 3.9}, "energy_over_the_stress-free_cell_meV_per_formula_unit": {"r²SCAN+rVV10": 9.9, "PBEsol": 1.6, "LDA": 5.3}}, "what_explains_them_in_r²SCAN+rVV10": {"by_element": {"Be": {"mean_bond_A": 1.594, "shortest_bond_A": 1.545, "coordination": 2.9, "largest_shift_A": 1.02, "mean_PBEsol_born_charge_along_a_b_c_e": [1.85, 1.83, 1.79]}, "Mg": {"mean_bond_A": 2.096, "shortest_bond_A": 1.973, "coordination": 5.7, "largest_shift_A": 0.27, "mean_PBEsol_born_charge_along_a_b_c_e": [1.99, 1.98, 1.99]}, "O": {"largest_shift_A": 0.3, "mean_PBEsol_born_charge_along_a_b_c_e": [-1.95, -1.94, -1.94]}}, "framework's_bonds": {"ideal": 96, "lost": 12, "new": 0}, "valence_edge": {"over_the_mean_potential_at_the_oxygen_cores_eV": 121.52, "elements'_shares": {"O": 0.97}}, "conduction_edge": {"over_the_mean_potential_at_the_oxygen_cores_eV": 126.8, "elements'_shares": {"O": 0.51, "Mg": 0.35, "Be": 0.14}}}, "changes": {"from": "rock-salt MgO with 4 Be for Mg in 16 formula units, with its cations in a quasi-random order, as a (111) film at 0% biaxial strain", "1000 over the static permittivity normal to the film": {"r²SCAN+rVV10": -5.2, "PBEsol": -1.8, "LDA": -2.7, "methods_agree_on_the_sign": "yes"}, "1000 over the mean static permittivity": {"r²SCAN+rVV10": -4.4, "PBEsol": -1.4, "LDA": -2.0, "methods_agree_on_the_sign": "yes"}, "the permittivity between fields of ±1 MV/cm normal to the film": {"r²SCAN+rVV10": 0.45, "PBEsol": 0.17, "LDA": 0.22, "methods_agree_on_the_sign": "too close to tell"}, "the gap, in eV": {"r²SCAN+rVV10": -0.23, "PBEsol": -0.07, "LDA": -0.15, "HSE06": -0.24, "dielectric-dependent hybrid": -0.26, "methods_agree_on_the_sign": "yes"}}, "r²SCAN+rVV10_structure": {"cell_A": [[4.146, 4.119, 4.044], [4.296, 4.288, -4.383], [-4.089, 4.24, -4.218]], "fractional_positions": {"Be": "0.2240 0.9156 0.7443; 0.9968 0.9090 0.9790; 0.9859 0.6396 0.7494; 0.7583 0.3893 0.7649", "Mg": "0.0100 0.2622 0.2444; 0.2498 0.2330 0.0051; 0.9997 0.4968 0.4953; 0.4890 0.2482 0.7568; 0.2603 0.5031 0.2477; 0.2552 0.7641 0.4920; 0.5085 0.0074 0.5133; 0.7634 0.0137 0.2526; 0.7660 0.2466 0.5068; 0.5052 0.7696 0.2566; 0.4997 0.5075 0.9989; 0.7300 0.7638 0.9914", "O": "0.0129 0.0189 0.5011; 0.9727 0.2852 0.7443; 0.0034 0.5220 0.9867; 0.5176 0.0094 0.0211; 0.2719 0.0067 0.2710; 0.5188 0.5025 0.5243; 0.0104 0.7741 0.2216; 0.2263 0.5162 0.7478; 0.2498 0.2804 0.4854; 0.5108 0.2638 0.2541; 0.7552 0.0119 0.7660; 0.4579 0.7874 0.7551; 0.2337 0.7868 0.9854; 0.7465 0.5156 0.2463; 0.7380 0.2854 0.9827; 0.7724 0.7642 0.5084"}}, "notes_on_the_results": {"doubts": ["The dopants have one of several orientations to the film, the same at every strain. In the stress-free cell, PBEsol's permittivity is 9.59 normal to this plane, and 9.59 to 11.9 over the planes that are equivalent without dopants or distortions.", "Since the film keeps the shear of its dopants' order, lengths in its plane differ by up to 2.3% in r²SCAN+rVV10 from those of an unsheared film on that electrode, whose permittivity could differ by tens of percent."]}, "run_times": ["a search with the learned potential PET-MAD, 12 runs (8 to 32 atoms): 23 to 289 s each on 16 vCPUs (AMD EPYC, Intel Xeon).", "a search with the learned potential PET-MAD, 9 runs (32 atoms): 151 to 281 s each on 32 vCPUs (AMD EPYC, Intel Xeon).", "PBEsol relaxation in VASP, 15 runs (32 atoms): 66 to 136 s each on 32 vCPUs (AMD EPYC, Intel Xeon).", "PBEsol forces on displaced atoms in VASP, 28 runs (32 atoms): 299 to 779 s each on 32 vCPUs (AMD EPYC, Intel Xeon).", "r²SCAN+rVV10 relaxation in VASP, 2 runs (32 atoms): 531 to 549 s each on 32 vCPUs (AMD EPYC, Intel Xeon).", "PBEsol permittivity and Born charges by perturbation theory in VASP, 4 runs (32 atoms): 273 to 404 s each on 32 vCPUs (AMD EPYC).", "r²SCAN+rVV10 forces on displaced atoms in VASP, 21 runs (32 atoms): 215 to 920 s each on 32 vCPUs (AMD EPYC, Intel Xeon).", "r²SCAN+rVV10 relaxation under constant forces in VASP, 4 runs (32 atoms): 285 to 423 s each on 32 vCPUs (AMD EPYC).", "PBEsol relaxation under constant forces in VASP, 4 runs (32 atoms): 71 to 648 s each on 32 vCPUs (AMD EPYC).", "LDA relaxation in VASP, 2 runs (32 atoms): 110 to 117 s each on 32 vCPUs (AMD EPYC).", "LDA forces on displaced atoms in VASP, 6 runs (32 atoms): 87 to 380 s each on 32 vCPUs (AMD EPYC).", "LDA permittivity and Born charges by perturbation theory in VASP, 2 runs (32 atoms): 229 to 254 s each on 32 vCPUs (AMD EPYC, Intel Xeon).", "LDA relaxation under constant forces in VASP, 4 runs (32 atoms): 74 to 106 s each on 32 vCPUs (AMD EPYC).", "PBEsol relaxation in VASP (8 atoms): 242 s on 16 vCPUs (AMD EPYC).", "r²SCAN+rVV10 relaxation in VASP (8 atoms): 572 s on 16 vCPUs (AMD EPYC).", "LDA relaxation in VASP (8 atoms): 211 s on 16 vCPUs (AMD EPYC).", "r²SCAN+rVV10 levels on a fine mesh in VASP (32 atoms): 117 s on 32 vCPUs (AMD EPYC).", "PBEsol levels on a fine mesh in VASP, 3 runs (32 atoms): 104 to 128 s each on 32 vCPUs (AMD EPYC).", "LDA levels on a fine mesh in VASP (32 atoms): 78 s on 32 vCPUs (Intel Xeon).", "HSE06 single point in VASP, 2 runs (32 atoms): 433 to 606 s each on 32 vCPUs (AMD EPYC).", "dielectric-dependent hybrid single point in VASP (32 atoms): 440 s on 32 vCPUs (AMD EPYC)."]}